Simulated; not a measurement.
{"material": "amorphous Ta₀.₆Ge₀.₄O₂.₃ on GaN", "family": "amorphous insulators on GaN and silicon carbide", "design": {"channel": "GaN", "host": "Ta", "guest": "Ge", "share": 0.4, "nitrogen": 0}, "what": "one cell of amorphous Ta₀.₆Ge₀.₄O₂.₃", "formula": "Ta18Ge12O69", "method": "Quenched from the melt with the learned potential PET-MAD, which also gave the vibrations, and relaxed with its cell in r²SCAN (our DFT code). The gap with vibrations is from one snapshot, so its difference from the gap at rest is noisy. A gap is at Γ. It passes over one filled level for every 20 anions, and up to as many empty ones that are spread over fewer than ten atoms. The optical permittivity is from r²SCAN in VASP.", "check_against_measurements": {"summary": "Barriers for holes were compared with 18 photoemission values from three groups, mostly of simple oxides on GaN. A change of insulator within one group's values was 0.63 eV off, against 1.03 eV for predicting no change, but among the metal oxides alone it was hardly better than predicting no change. Barriers for electrons failed the same check (1.6 eV off, no better than no change), and oxynitrides, the interface's own dipole and the other properties are unchecked.", "properties": {"barrier for holes": {"bar": "missed, with an error in a change of 0.63 eV, where 0.5 was allowed and predicting no change gives 1.03", "least_change_taken_as_resolved": "0.65 eV"}}, "failed": {"barrier for electrons": "an error in a change of 1.63 eV, against a bar of 0.50 and 1.60 for predicting no change"}}, "known_limit": "Against 12 measured cases on GaN and SiC, ten of this method's conduction edges were within about 0.8 eV, as often high as low. MgO's was about 3 eV too low, and that of an oxide of Al and Ti 1.5 eV too high. So a change in the barrier for electrons between insulators was no better than predicting none.", "caveats": ["By our own rule, a cell is partly crystallised if its cations' strongest Bragg peak is over half a perfect crystal's. Glassy ones have 0.15 to 0.4 of it, and some lie between.", "The hybrid's gaps of these glasses can miss those of real films by about 2 eV either way. Silica's is 9.9 eV against a measured 8.9 (Afanas'ev and Stesmans, 2000), and MgO's barriers on GaN are 2.3 eV for holes and 0.1 for electrons, against a measured 1.2 and 2.8 (Supardan and colleagues, 2019)."], "quench_ps": 14.1, "partly_crystallised": false, "density_g_cm3": 5.626, "optical_permittivity_zz": 3.337, "gap_ev": {"r2scan": 3.804, "hse06": 4.89, "dielectric_dependent_pbe0": 6.137, "dielectric_dependent_pbe0_with_vibrations": 6.157}, "cations": {"Ge": {"anions_around": 4.083, "median_bond_angstrom": 1.753}, "Ta": {"anions_around": 5.389, "median_bond_angstrom": 1.936}}, "largest_force_left_ev_angstrom": 0.049, "structure_from_learned_potential": {"lattice_angstrom": [[11.62, 0.0, 0.0], [0.0, 11.62, 0.0], [0.0, 0.0, 11.62]], "sites_fractional": [["O", 0.1896, 0.1259, 0.6607], ["O", 0.2132, 0.5443, 0.171], ["O", 0.406, 0.9889, 0.7615], ["Ge", 0.9646, 0.5429, 0.8247], ["Ge", 0.8377, 0.4512, 0.1783], ["O", 0.7715, 0.4001, 0.3016], ["Ta", 0.773, 0.3762, 0.4641], ["Ge", 0.872, 0.0112, 0.3158], ["O", 0.6339, 0.6181, 0.6582], ["O", 0.223, 0.1143, 0.8995], ["Ta", 0.6105, 0.7618, 0.3617], ["O", 0.6518, 0.8321, 0.2177], ["O", 0.6791, 0.0275, 0.0458], ["Ge", 0.3049, 0.6553, 0.1155], ["O", 0.5345, 0.3961, 0.9683], ["O", 0.0965, 0.2413, 0.0585], ["O", 0.9405, 0.1451, 0.3021], ["O", 0.9064, 0.1102, 0.0001], ["O", 0.403, 0.7268, 0.8176], ["O", 0.3169, 0.7754, 0.2114], ["Ta", 0.2419, 0.9225, 0.2148], ["Ta", 0.249, 0.6319, 0.7971], ["O", 0.5418, 0.4239, 0.1871], ["O", 0.8309, 0.9701, 0.8336], ["O", 0.9428, 0.4296, 0.9151], ["O", 0.029, 0.2319, 0.8251], ["O", 0.4129, 0.4803, 0.5441], ["O", 0.253, 0.3268, 0.7883], ["Ta", 0.7654, 0.0905, 0.9192], ["O", 0.3408, 0.9992, 0.5383], ["Ta", 0.7873, 0.6487, 0.6059], ["O", 0.7849, 0.8102, 0.0199], ["Ge", 0.5283, 0.4902, 0.3185], ["O", 0.906, 0.7703, 0.6069], ["Ge", 0.4097, 0.875, 0.8621], ["Ta", 0.4327, 0.8591, 0.5298], ["Ta", 0.5086, 0.111, 0.7196], ["O", 0.9449, 0.9072, 0.3959], ["O", 0.9609, 0.5351, 0.2326], ["Ta", 0.1107, 0.5009, 0.283], ["O", 0.0218, 0.8795, 0.9247], ["O", 0.4842, 0.6941, 0.4622], ["Ta", 0.1836, 0.0369, 0.5247], ["Ta", 0.8735, 0.8179, 0.8889], ["Ge", 0.7128, 0.0706, 0.5091], ["Ta", 0.333, 0.608, 0.4818], ["O", 0.1088, 0.5503, 0.7896], ["O", 0.73, 0.0142, 0.3685], ["O", 0.0718, 0.9396, 0.5841], ["O", 0.5928, 0.4145, 0.4334], ["O", 0.3061, 0.9027, 0.9704], ["O", 0.9376, 0.3362, 0.4648], ["O", 0.511, 0.8946, 0.3926], ["O", 0.1059, 0.3421, 0.2978], ["O", 0.3855, 0.5361, 0.3352], ["O", 0.3265, 0.5178, 0.8896], ["Ta", 0.2376, 0.1778, 0.0444], ["Ge", 0.9287, 0.9033, 0.5459], ["O", 0.6124, 0.6148, 0.2934], ["O", 0.7893, 0.2519, 0.8969], ["Ta", 0.9408, 0.271, 0.9651], ["O", 0.4956, 0.2426, 0.6102], ["O", 0.8358, 0.0169, 0.5836], ["O", 0.8092, 0.5419, 0.4888], ["O", 0.2966, 0.774, 0.5021], ["O", 0.4932, 0.4311, 0.7553], ["O", 0.8959, 0.3317, 0.1142], ["O", 0.5587, 0.8579, 0.8868], ["O", 0.1862, 0.7842, 0.8082], ["O", 0.8747, 0.5543, 0.7055], ["O", 0.5855, 0.0363, 0.5792], ["O", 0.7209, 0.7588, 0.4732], ["O", 0.4452, 0.2132, 0.8276], ["O", 0.2123, 0.691, 0.0004], ["O", 0.1745, 0.5701, 0.4122], ["O", 0.2783, 0.6084, 0.6431], ["O", 0.7016, 0.3893, 0.6163], ["Ge", 0.1686, 0.2045, 0.7853], ["Ta", 0.5902, 0.7198, 0.7904], ["O", 0.7361, 0.2158, 0.479], ["O", 0.2915, 0.0694, 0.1599], ["O", 0.4443, 0.616, 0.0874], ["O", 0.9357, 0.669, 0.8993], ["Ta", 0.539, 0.3955, 0.6063], ["O", 0.1295, 0.888, 0.1133], ["Ta", 0.5774, 0.5192, 0.0526], ["Ge", 0.7341, 0.9093, 0.1222], ["O", 0.3342, 0.2995, 0.0237], ["Ge", 0.0195, 0.2444, 0.3806], ["O", 0.6019, 0.6154, 0.912], ["O", 0.7399, 0.524, 0.091], ["O", 0.1905, 0.9577, 0.3596], ["O", 0.6425, 0.1018, 0.7995], ["Ge", 0.1639, 0.8339, 0.9542], ["O", 0.8649, 0.953, 0.1806], ["O", 0.52, 0.8144, 0.6543], ["O", 0.7516, 0.7594, 0.7775], ["Ta", 0.3937, 0.368, 0.8716], ["O", 0.1294, 0.1681, 0.4465]]}, "structure_after_r2scan": {"lattice_angstrom": [[11.328, -0.081, -0.203], [-0.081, 11.602, 0.084], [-0.203, 0.084, 11.756]], "sites_fractional": [["O", 0.188, 0.1203, 0.6676], ["O", 0.2119, 0.5442, 0.1692], ["O", 0.4037, 0.9806, 0.7654], ["Ge", 0.967, 0.5443, 0.8282], ["Ge", 0.8354, 0.4462, 0.1827], ["O", 0.7704, 0.3907, 0.3033], ["Ta", 0.7674, 0.3701, 0.4656], ["Ge", 0.868, 0.0135, 0.3172], ["O", 0.6337, 0.616, 0.6565], ["O", 0.2175, 0.1029, 0.9046], ["Ta", 0.6118, 0.7662, 0.3567], ["O", 0.6482, 0.8325, 0.2098], ["O", 0.669, 0.0248, 0.0363], ["Ge", 0.3075, 0.6584, 0.1227], ["O", 0.5336, 0.3915, 0.9653], ["O", 0.098, 0.2335, 0.0614], ["O", 0.9338, 0.1508, 0.31], ["O", 0.8974, 0.1078, 0.003], ["O", 0.4124, 0.7267, 0.824], ["O", 0.3251, 0.7739, 0.2205], ["Ta", 0.2565, 0.9259, 0.2254], ["Ta", 0.2541, 0.6399, 0.7919], ["O", 0.5296, 0.4285, 0.1845], ["O", 0.8272, 0.9693, 0.8359], ["O", 0.9564, 0.4271, 0.9165], ["O", 0.0166, 0.2183, 0.8286], ["O", 0.4021, 0.4846, 0.5384], ["O", 0.2368, 0.3232, 0.7942], ["Ta", 0.7564, 0.0893, 0.9127], ["O", 0.3536, 0.0143, 0.551], ["Ta", 0.7888, 0.6424, 0.6023], ["O", 0.793, 0.8114, 0.0234], ["Ge", 0.5213, 0.4933, 0.3145], ["O", 0.9144, 0.761, 0.6039], ["Ge", 0.4233, 0.8734, 0.8699], ["Ta", 0.4452, 0.8733, 0.5288], ["Ta", 0.4926, 0.1087, 0.7085], ["O", 0.9443, 0.9065, 0.3944], ["O", 0.9571, 0.5367, 0.235], ["Ta", 0.1122, 0.5066, 0.2847], ["O", 0.0307, 0.8851, 0.9275], ["O", 0.4877, 0.7005, 0.461], ["Ta", 0.1883, 0.0371, 0.5287], ["Ta", 0.8788, 0.8196, 0.893], ["Ge", 0.7092, 0.062, 0.5078], ["Ta", 0.3335, 0.6227, 0.4794], ["O", 0.1089, 0.5597, 0.7815], ["O", 0.7234, 0.0105, 0.3679], ["O", 0.0766, 0.9342, 0.5825], ["O", 0.5836, 0.4102, 0.4282], ["O", 0.3252, 0.9004, 0.9798], ["O", 0.9357, 0.3328, 0.4761], ["O", 0.507, 0.897, 0.3823], ["O", 0.1043, 0.3478, 0.3093], ["O", 0.3796, 0.5473, 0.3328], ["O", 0.329, 0.5172, 0.8811], ["Ta", 0.2412, 0.169, 0.0465], ["Ge", 0.9298, 0.8954, 0.5421], ["O", 0.6138, 0.6163, 0.2987], ["O", 0.783, 0.2527, 0.8953], ["Ta", 0.9386, 0.2686, 0.9683], ["O", 0.48, 0.2386, 0.5958], ["O", 0.8349, 0.0053, 0.5828], ["O", 0.8072, 0.5373, 0.4876], ["O", 0.3013, 0.792, 0.5013], ["O", 0.4866, 0.4222, 0.7466], ["O", 0.8928, 0.3317, 0.1133], ["O", 0.577, 0.8574, 0.8849], ["O", 0.195, 0.7914, 0.8129], ["O", 0.8714, 0.549, 0.7096], ["O", 0.5773, 0.024, 0.5707], ["O", 0.7238, 0.7628, 0.4723], ["O", 0.434, 0.2095, 0.8134], ["O", 0.2124, 0.6946, 0.0062], ["O", 0.1702, 0.5886, 0.4096], ["O", 0.2861, 0.6247, 0.6407], ["O", 0.6946, 0.3858, 0.6131], ["Ge", 0.1587, 0.1933, 0.7906], ["Ta", 0.5967, 0.717, 0.7872], ["O", 0.729, 0.2091, 0.4837], ["O", 0.3091, 0.0705, 0.1665], ["O", 0.4473, 0.6237, 0.0836], ["O", 0.9407, 0.6691, 0.9029], ["Ta", 0.5276, 0.3916, 0.5986], ["O", 0.1433, 0.8963, 0.118], ["Ta", 0.5731, 0.5176, 0.0478], ["Ge", 0.732, 0.9103, 0.116], ["O", 0.3365, 0.2915, 0.0156], ["Ge", 0.0185, 0.2481, 0.3896], ["O", 0.6056, 0.6106, 0.9086], ["O", 0.7367, 0.524, 0.0963], ["O", 0.1997, 0.9661, 0.3646], ["O", 0.6364, 0.1041, 0.7824], ["Ge", 0.1758, 0.8384, 0.9583], ["O", 0.8613, 0.9629, 0.1811], ["O", 0.5246, 0.8119, 0.6548], ["O", 0.7602, 0.7591, 0.776], ["Ta", 0.3881, 0.3652, 0.866], ["O", 0.1316, 0.17, 0.4544]]}, "run_times": ["r²SCAN and HSE06 on the channel's crystal in our DFT code (4 atoms): 11 s on 16 vCPUs (Intel Xeon).", "melt, quench and vibrations of the glass with PET-MAD, 6 runs (99 atoms): 1,919 to 2,270 s each on 4 vCPUs (AMD EPYC).", "r²SCAN relaxation of the glass in our DFT code, 6 runs (99 atoms): 188 to 647 s each on 16 vCPUs (AMD EPYC, Intel Xeon).", "levels of the glass in our DFT code, once with HSE06 and twice with dielectric-dependent PBE0, 6 runs (99 atoms): 262 to 554 s each on 16 vCPUs (AMD EPYC, Intel Xeon).", "melt and quench of the insulator on the channel with PET-MAD, 10 runs (286 atoms): 728 to 1,750 s each on 16 vCPUs (AMD EPYC, Intel Xeon).", "r²SCAN relaxation of the stack in our DFT code, 10 runs (376 atoms): 427 to 840 s each on 16 vCPUs (AMD EPYC, Intel Xeon)."]}